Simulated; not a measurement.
{"formula": "PdCu2Au6", "space_group": "C2/m", "property": "orbital make-up of the electronic states", "method": {"name": "r²SCAN, with Löwdin's projections of the states", "program": "our DFT code", "known_error": "In our tests on 61 crystals, our DFT code and VASP agreed within 0.05 eV on a centre and 1 point on a share nine times in ten, but another choice of orbitals often changes a share by 10 to 60% of itself, and typically moves a centre by 0.1 eV, or by 0.3 for an early metal's d and 0.7 for a metal's p."}, "notes": ["Our DFT code projects the states on free atoms' orbitals, made orthogonal by Löwdin's method, and our own script averages over energy, so counts and shares are approximate.", "A shell's centre is the mean energy of the middle 80% of its filled states, over all its element's atoms, and its marks are the means around their 10% and 90% points. Its count includes its share of the bonds, so a formally empty shell has one too.", "Energies are from the Fermi level, and states are counted down to −12 eV. A shell may have gaps between its marks, so its centre is a mean and needn't be a level. Weight in a distant band can pull a mark far out, and the centre too.", "Densities of states are of both spins, and are converged to about 5%, except beside narrow peaks and in dips. Those at the Fermi level are averaged over about 0.1 eV, so beside a steep edge they take in its tail.", "These states are calculated without spin–orbit coupling, which would split Au 5d."], "caution": "Some of these results are doubtful; see the notes after them.", "structure": {"cell": {"a": 9.054, "b": 4.028, "c": 8.455, "beta": 111.68}, "sites": [["Pd", "2a", 0, 0, 0], ["Cu", "4i", 0.3419, 0, 0.4436], ["Au", "4i", 0.0209, 0, 0.3474], ["Au", "4i", 0.3183, 0, 0.7602], ["Au", "4i", 0.3386, 0, 0.1163]], "relaxed_in": "r²SCAN", "starting_structure": "a calculated one from the Alexandria database"}, "values": {"filled_shells": {"Pd 4d": {"electrons_per_atom": 9.5, "centre_eV": -2.23, "lower_mark_eV": -5.0, "upper_mark_eV": -1.0}, "Cu 3d": {"electrons_per_atom": 9.8, "centre_eV": -2.41, "lower_mark_eV": -4.2, "upper_mark_eV": -1.6}, "Au 5d": {"electrons_per_atom": 9.8, "centre_eV": -4.44, "lower_mark_eV": -6.3, "upper_mark_eV": -2.1}}, "states_at_the_fermi_level_per_eV_per_atom": 0.3, "mean_states_per_eV_per_atom_in_ranges_from_the_fermi_level": {"−1.5 to 0 eV": 0.61, "−0.3 to 0 eV": 0.3, "0 to 0.3 eV": 0.28, "0 to 1.5 eV": 0.27}, "shares_at_the_fermi_level_percent": {"Au 5d": 20, "Pd 4d": 12, "Cu 3d": 8, "the rest": 59}, "states_at_the_fermi_level_per_eV_per_atom_of_its_element": {"Pd 4d": 0.34, "Cu 3d": 0.11, "Au 5d": 0.091}}, "ground_state": {"method": "r²SCAN", "program": "our DFT code", "energy_above_hull_meV_per_atom": 7, "magnetic_order": "none"}, "notes_on_the_results": {"notes": ["Within 1.5 eV of the Fermi level the density of states, per eV and atom and averaged over about 0.1 eV, is highest (1.64) at the lower end of that range. Within 1.5 eV of the Fermi level it is lowest (0.26) at the upper end of that range.", "The rest of the states lies in shells that aren't named, such as most elements' outer s, or in no orbital, as between the atoms. At the Fermi level it is so large that the named shells are a poor description. Most metals' empty p shells aren't projected on, so their neighbours' counts and shares take in part of that weight."]}, "run_times": {"this_property": ["Our DFT code, r²SCAN single point with density of states (9 atoms, 10×10×10 k-mesh, 19×19×19 k-mesh for the density of states): 62 s on 16 vCPUs (AMD EPYC)."]}}